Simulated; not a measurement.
{"formula": "K3Pr2SmO6", "space_group": "C2/m", "property": "band gap", "method": {"name": "HSE06, without phonons or spin–orbit coupling", "program": "our DFT code", "known_error": "In our tests on crystals other than halides to which it gave 4 to 6 eV, HSE06 missed 14 measured band gaps by 0.4 eV on average, nearly always too narrow, and 28 edges of absorption by as much, either way."}, "notes": ["Real 4f levels can lie within the gap, and absorb light below it.", "Coordinates of k are in the reciprocal axes of the conventional cell.", "The remaining notes are on the crystal's structure and ground state.", "Pr and Sm are calculated as trivalent, with their 4f electrons held in the core, so those moments and levels are left out. Their PAW files are pslibrary's, regenerated with an added f projector that was set by agreement with VASP."], "structure": {"cell": {"a": 6.285, "b": 10.886, "c": 6.587, "beta": 108.53}, "sites": [["K", "2a", 0, 0, 0], ["K", "4g", 0, 0.3348, 0], ["Pr", "4h", 0, 0.1667, 0.5], ["Sm", "2d", 0, 0.5, 0.5], ["O", "4i", 0.2377, 0, 0.6929], ["O", "8j", 0.2277, 0.3367, 0.6934]], "relaxed_in": "r²SCAN", "starting_structure": "a calculated one from the Alexandria database"}, "values": {"band_gap_eV": 5.13, "gap_type": "indirect", "valence_top_at": "Γ", "conduction_bottom_at": "zone-boundary point k = (0, 1, 0)", "least_direct_gap_eV": 5.19, "least_direct_gap_at": "zone-boundary point k = (0, 1, 0)"}, "ground_state": {"method": "r²SCAN", "program": "our DFT code", "energy_above_hull_meV_per_atom": 2, "band_gap_eV": 4.11, "magnetic_order_without_4f_moments": "none"}, "notes_on_the_results": {"notes": ["The remaining notes are on the crystal's structure and ground state.", "Pr's filled 4f level can really lie above the anions' bands, and narrow the gap greatly. Pr₂O₃'s measured optical gap is 3.9 eV (quoted by Boust et al., arXiv:2110.00400), while in our test HSE06 gave 5.3 with Pr's 4f shell frozen. Sm's empty 4f level may really lie below the conduction band, and narrow the gap."]}, "run_times": {"this_property": ["Our DFT code, HSE06 single point with band energies (12 atoms, 3×3×3 k-mesh, bands at 6 k-points): 2.7 min on 16 vCPUs (Intel Xeon)."]}}